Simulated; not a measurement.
{"formula": "U2Co2Al", "space_group": "P4/mbm", "property": "Bader charges", "method": {"name": "r²SCAN, with Bader's analysis of the density", "program": "our DFT code", "known_error": "In our tests on over 100 crystals, our DFT code's and VASP's mean charges of an element differed by 0.01 e in the median, and by about 0.3 e at most, in perchlorates, where our DFT code's match a calculation with all the electrons."}, "notes": ["A Bader charge is not an oxidation state: in a salt it's usually smaller, and in an alloy it also counts how the atoms share the space.", "Our own script averages the atoms' charges, and gives any maximum of the density on a bond between two like atoms of a non-metal or metalloid to those atoms.", "Electrons between the atoms, as in an electride, count as an atom's unless the density has a maximum there.", "The values leave out spin–orbit coupling.", "The remaining notes are on the crystal's structure and ground state.", "r²SCAN puts the magnetic metals Cr, Fe and Co too low in energy beside many of their compounds, so one that has been made can seem unstable, most of all where that element is among its competing phases.", "A partly filled 5f shell has several states in r²SCAN, and a calculation can end in one that is up to 0.1 eV per atom above the lowest, with another gap and another ranking of the magnetic orders. In our tests, r²SCAN's volumes for metals with moments on uranium ran from 4% too small to 7% too large.", "DFT can miss strong correlation in the 5f bands of uranium, so the real states at the Fermi level may be quite different.", "r²SCAN can give a metal moments that are too large, or that the real one lacks, and can choose the wrong order."], "caution": "The crystal's structure or ground state is in some doubt; see the notes after the results.", "structure": {"cell": {"a": 6.923, "c": 3.584}, "sites": [["U", "4g", 0.1665, 0.6665, 0], ["Co", "4h", 0.3572, 0.8572, 0.5], ["Al", "2b", 0, 0, 0.5]], "relaxed_in": "r²SCAN", "starting_structure": "a calculated one from the Materials Project"}, "values": {"mean_charges_e": {"U": 0.97, "Co": -1.24, "Al": 0.53}, "mean_basin_volumes_Å3": {"U": 20.2, "Co": 16.0, "Al": 13.6}}, "ground_state": {"method": "r²SCAN", "program": "our DFT code", "energy_above_hull_meV_per_atom": 118, "magnetic_order": "ferrimagnetic"}, "notes_on_the_results": {"notes": ["The remaining notes are on the crystal's structure and ground state.", "The ground state's moments on uranium are the spins alone, without the orbital moments that spin–orbit coupling brings. The real moments on uranium, and their order, may be quite different, and in many such metals they vanish.", "Spin–orbit coupling takes the ground state's density of states at the Fermi level from 0.82 to 1.12 per eV per atom. So large a change may come from a sharp peak, and is then unreliable."]}, "run_times": {"this_property": ["Our DFT code, r²SCAN single point with Bader charges (10 atoms, 512 k-points, spin-polarised): 2.7 min on 4 vCPUs (AMD EPYC)."]}}